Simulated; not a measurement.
{"formula": "Mg2Ir5AlSi2", "space_group": "P4/mbm", "property": "plasma frequency and Fermi velocity", "method": {"name": "r²SCAN", "program": "The DFT code and BoltzTraP2 26.3.1", "known_error": "In our tests on 28 metals, its plasma frequencies missed the measured ones by 13% in the median and were mostly too high, most of all in the magnets Fe and FeSn, at 1.7 and 2.6 times the measured."}, "notes": ["BoltzTraP2 interpolated the bands from 1252 irreducible k-points. The sums over the Fermi surface are at 300 K, without spin–orbit coupling. The plasma frequency is Drude's, unscreened. All electrons are taken to have one mean free path λ, which isn't calculated. Correlations that make electrons heavier are left out."], "structure": {"cell": {"a": 9.529, "c": 3.239}, "sites": [["Mg", "4g", 0.1716, 0.6716, 0], ["Ir", "2c", 0, 0.5, 0.5], ["Ir", "8j", 0.072, 0.2029, 0.5], ["Al", "2a", 0, 0, 0], ["Si", "4g", 0.3703, 0.8703, 0]], "relaxed_in": "r²SCAN", "starting_structure": "a calculated one from the Alexandria database"}, "values": {"plasma_frequency_eV": 3.6, "rms_fermi_velocity_1e5_m_per_s": 4.86, "resistivity_times_mean_free_path_1e-16_ohm_m2": 20.7, "lowest_plasma_frequency_eV": 2.61, "highest_plasma_frequency_eV": 5.03, "resistivity_times_mean_free_path_along_best_axis_1e-16_ohm_m2": 10.2, "resistivity_times_mean_free_path_along_worst_axis_1e-16_ohm_m2": 42.5}, "ground_state": {"method": "r²SCAN", "program": "dft", "energy_above_hull_meV_per_atom": 80, "magnetic_order": "none"}, "notes_on_the_results": {"notes": ["The plasma frequency is 2.61 eV in the ab plane and 5.03 along c, with a root mean square of 3.60. On their own k-mesh, these sums have 0.31 states per eV and atom at the Fermi level.", "The resistivity times λ is 42.5 × 10⁻¹⁶ Ω m² in the ab plane and 10.2 along c, with a harmonic mean of 20.7."]}, "run_times": {"this_property": ["r²SCAN single point with band energies, 10 runs (20 atoms, 144 k-points): from 11 s (bands at 40 k-points) to 68 s (bands at 626 k-points) on 16 vCPUs, summing to 6.0 min.", "BoltzTraP2, band interpolation and Boltzmann transport, 5 runs (20 atoms, 11 bands): from 3 s (40 irreducible k-points) to 14 s (1,252 irreducible k-points) on 4 vCPUs (Intel Xeon), summing to 31 s.", "Together these used 99 vCPU-minutes."]}}